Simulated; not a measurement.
{"formula": "NdIr2", "space_group": "Fd-3m", "property": "relaxed structure and ground state", "method": {"name": "r²SCAN", "program": "VASP 6.6.1", "in_general": "The crystal is relaxed with density functional theory in VASP, a plane-wave PAW code, using r²SCAN, a meta-GGA functional, with spin. DFT starts from a learned potential's guess (PET-MAD or PET-OMat) where that lies near the starting structure, and from the starting structure too where the guess goes far. A few collinear magnetic orders are tried wherever a moment survives, and the relaxation keeps the starting symmetry unless such an order lowers it. All this is at 0 K, for perfectly ordered crystals, without zero-point energy, spin–orbit coupling, a Hubbard U or long-range dispersion forces. VASP gives the energies, forces and stresses, and our own optimiser moves the atoms and the cell, with the stress corrected for the finite cutoff.", "caveats": ["Holding 4f in the core leaves false steps in formation energy. Beyond La's own error against measurement, our sesquioxides in plain r²SCAN are bound too weakly by 0.4 eV for each Pr, 0.2 for Nd and 0.1 for Sm, Gd or Lu, and too strongly by 0.1 for Tb to Er and 0.25 for Tm.", "The steps are smaller in halides and alloys. The energy above competing phases mostly cancels these steps. A frozen 4f shell overstates the lanthanides' contraction. In our r²SCAN tests against measured cells, insulators' volumes were typically 2% too large with Pr or Nd and 1 to 2% too small with Dy to Tm, against 0.5% too large with Y, La or Lu.", "Our PAW files hold the 4f electrons of Nd in the core, as those of a trivalent ion, so its 4f moments and levels are left out unless a method treats that shell by name."]}, "notes": ["Nd is calculated as trivalent, with its 4f electrons held in the core, so their moment and levels are left out.", "Holding 4f in the core leaves false steps in formation energy. Beyond La's own error against measurement, our sesquioxides in plain r²SCAN are bound too weakly by 0.4 eV for each Pr, 0.2 for Nd and 0.1 for Sm, Gd or Lu, and too strongly by 0.1 for Tb to Er and 0.25 for Tm. The steps are smaller in halides and alloys. The energy above competing phases mostly cancels these steps. A frozen 4f shell overstates the lanthanides' contraction. In our r²SCAN tests against measured cells, insulators' volumes were typically 2% too large with Pr or Nd and 1 to 2% too small with Dy to Tm, against 0.5% too large with Y, La or Lu."], "structure": {"origin_choice": 2, "cell": {"a": 7.645}, "sites": [["Nd", "8a", 0.125, 0.125, 0.125], ["Ir", "16d", 0.5, 0.5, 0.5]], "relaxed_in": "r²SCAN", "starting_structure": "a measured one from the Crystallography Open Database", "before_relaxation": {"space_group": "Fd-3m", "origin_choice": 2, "cell": {"a": 7.605}, "sites": [["Nd", "8a", 0.125, 0.125, 0.125], ["Ir", "16d", 0.5, 0.5, 0.5]]}}, "values": {"volume_Å3_per_atom": 18.62, "density_g_per_cm3": 15.72, "formation_energy_eV_per_atom": -0.782, "band_gap_eV": 0.0, "magnetic_order_without_4f_moments": "none"}, "measured": ["Measured at an unlisted temperature: a = 7.605 Å (Lawrence et al., Physical Review B 29, 568, 1984; COD 1538594). The relaxed volume is 1.6% larger."], "notes_on_the_results": {"notes": ["Relaxed NdIr₂: space group Fd-3m, 6 atoms in the primitive cell, 18.62 Å³ per atom, 15.72 g/cm³", "Neighbours: Nd has 12 Ir at 3.17 Å and 4 Nd at 3.31 Å. Ir has 6 Ir at 2.70 Å and 6 Nd at 3.17 Å [icosahedron].", "Formation energy: −0.782 eV per atom, from double hcp Nd (space group P6_3/mmc) and fcc Ir (space group Fm-3m).", "Magnetism: no moments. No lower state came from starting with parallel spins. Nd's 4f moment is left out, since its 4f electrons are held in the core.", "Band gap (r²SCAN): none, so it is a metal. The density of states at the Fermi level, averaged over about 0.1 eV, is 0.38 per eV per atom."]}, "run_times": {"this_calculation": ["VASP, r²SCAN single point, 4 runs (6 atoms): from 52 s (6×6×6 k-mesh, light settings) to 1.9 min (6×6×6 k-mesh, spin-polarised, light settings) on 4 vCPUs (AMD EPYC), summing to 5.5 min.", "The learned potential PET-OMat, finite-difference Hessian to precondition DFT's relaxation (6 atoms): 10 s on 4 vCPUs (AMD EPYC).", "VASP, r²SCAN relaxation (6 atoms, 6×6×6 k-mesh, 2 steps): 2.2 min on 4 vCPUs (AMD EPYC).", "VASP, r²SCAN single point with band energies (6 atoms, 432 k-points, bands at 45 k-points): 3.3 min on 4 vCPUs (AMD EPYC).", "Together these used 44 vCPU-minutes."]}}